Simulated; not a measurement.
{"formula": "ScAgIn", "space_group": "P-62m", "property": "optical response and colour of a metal", "method": {"name": "r²SCAN", "program": "dft", "known_error": "In our tests on 21 metals, its reflectance near 633 nm missed the measured one by 4 percentage points in the median, but by 19 to 28 in copper, TiN and AuAl₂, and in an earlier test by 38 in VN."}, "notes": ["The spectrum is that of independent particles, without local fields or spin–orbit coupling. The free electrons' damping isn't calculated, but taken as 0.1 eV. The transitions between bands are smeared by 0.1 eV, and their lifetimes, which would smooth peaks and dips, are left out.", "A reflectance is a flat surface's at normal incidence, and the colour is that of its mirror reflection in daylight. They and ε are means over polarisations. The film is free-standing and has that mean ε, and the sunlight is AM1.5G. The sphere is far smaller than the wavelength, and a value for a range is a mean over photon energy. The dip is the lowest clear local minimum from 390 to 750 nm, and its place is only rough.", "r²SCAN puts the filled d bands of Ag too high, so any transitions from them begin too low, in a true metal by some tenths of an eV.", "The lowest plasmon is taken as the first energy at which ε₁ rises through zero with an ε₂ under 2, or under 5 if that zero is sharp. The strongest peak of energy loss can lie far higher. Over 8 eV ε₁ often grazes zero, so the plasmon can be many eV wide, and another zero could have counted. Its energy hasn't been tested against measurement."], "values": {"unscreened_plasma_energy_of_free_electrons_eV": 2.85, "least_unscreened_plasma_energy_over_polarisations_eV": 1.52, "polarisation_of_plasmon_and_onset": "along c", "lowest_plasmon_eV": 11.61, "interband_onset_eV": null, "reflectance_percent": {"450 nm": 45, "550 nm": 53, "633 nm": 54, "650 nm": 55}, "permittivity_at_633_nm": {"ε1": -3.6, "ε2": 20}, "dip_in_reflectance": {"wavelength_nm": 480, "reflectance_percent": 44}, "interband_ε2": {"0.5 eV": 16, "0.75 eV": 42, "1 eV": 55, "1.25 eV": 33, "1.5 eV": 26, "2 eV": 18, "3 eV": 18, "5 eV": 6.6}, "plasmonic_quality_−ε1/ε2_at_633_nm": 0.18, "colour_CIELAB": {"L*": 77, "a*": 1, "b*": 7, "C*": 7}, "sunlight_absorbed_by_an_opaque_piece_percent": 43, "daylight_through_a_10_nm_film_percent": 28, "width_of_hyperbolic_range_eV": 0.19, "absorption_of_a_small_sphere_in_water_um2_per_um3": {"400 to 700 nm": 15, "700 to 1350 nm": 4.7}, "mean_interband_ε2_from_800_to_2500_nm": 37}, "structure": {"cell": {"a": 7.781, "c": 3.535}, "sites": [["Sc", "3f", 0.3891, 0, 0], ["Ag", "1a", 0, 0, 0], ["Ag", "2d", "1/3", "2/3", 0.5], ["In", "3g", 0.7204, 0, 0.5]], "relaxed_in": "r²SCAN", "starting_structure": "a calculated one from the Open Quantum Materials Database"}, "ground_state": {"method": "r²SCAN", "program": "dft", "energy_above_hull_meV_per_atom": 9, "magnetic_order": "none"}, "notes_on_the_results": {"notes": ["The free electrons' plasma energy is 2.85 eV (1.5 across c and 4.4 along c). The plasmon is given for light polarised along c, where the crystal conducts best. That polarisation's ε₁ first rises through zero at 0.58 eV, but with an ε₂ of 19 that is too damped to count as a plasmon. The lowest zero that is sharp, or has little loss, is the plasmon at 11.61 eV.", "Up to 8 eV, the mean ε₂ of the transitions between bands has local peaks of 60 at 0.9 eV and 18 at 3.0 eV. For light polarised along c, the ε₂ of the transitions between bands is already over 1 at 0.3 eV, the lowest energy that is looked at, so no onset is given. A clear window, in which it stays under 1 just above the plasmon, is looked for only where the plasmon lies under 5 eV.", "At 633 nm, by axis, ε is −7.1 + 24i across c and 3.4 + 10i along c. Depending on the polarisation, it reflects 63% across c and 37% along c, a contrast of 26 points.", "Between 0.5 and 5 eV, a small sphere of it in water absorbs with its most prominent peak at 2.48 eV, where its cross-section for each volume is 19 μm² per μm³ and ε is −0.96 + 12i for the polarisation that absorbs most. By 5 eV that cross-section has risen further, to 81. The sphere's plasmon needs ε₁ near −3.5 and a small ε₂.", "From 0.33 eV to 0.52 eV the crystal is hyperbolic: ε₁ is negative for one polarisation and positive for another, and in both larger in size than ε₂. The loss matters least at 0.47 eV, where ε is 35 + 23i across c and −39 + 24i along c. Its lower end is set by the positive ε₁, and just beyond it ε is 30 + 30i across c. Its upper end is set by the negative ε₁, and just beyond it ε is −17 + 20i along c."]}, "run_times": {"this_property": ["r²SCAN single point with independent-particle optics (9 atoms, 432 k-points, 135 bands, k·p interpolation between the k-points): 93 s on 4 vCPUs (AMD EPYC)."]}}